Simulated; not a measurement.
{"formula": "YSbF8", "space_group": "P2_1/m", "property": "refractive index and optical absorption", "method": {"name": "r²SCAN by independent particles, moved to HSE06's gap, without excitons, local fields, phonons or spin–orbit coupling", "program": "dft", "known_error": "In our tests on 54 crystals with direct gaps over 1.2 eV, it missed the refractive index measured below the gap by 3% on average, while Abbe numbers were about a quarter too high, and absorption near the edge was often only half the measured."}, "notes": ["If p, d or f levels of Sb form a band edge, spin–orbit coupling mixes them, which can brighten a weak or forbidden transition, though not one that parity forbids, and can shrink the spread between polarisations.", "The onsets rest on HSE06's gap, which is too narrow in such halides, and leave out excitons, which lower a real edge and so take back part of that error. In our tests on five, that gap lay from 1.5 eV under the measured edge of absorption to 0.3 above it.", "The remaining notes are on the crystal's structure and ground state.", "The gap of a halide in r²SCAN is typically 25 to 35% too narrow, by our tests."], "structure": {"cell": {"a": 6.247, "b": 6.484, "c": 6.937, "beta": 105.78}, "sites": [["Y", "2e", 0.0824, 0.25, 0.4239], ["Sb", "2e", 0.698, 0.25, 0.8095], ["F", "2e", 0.459, 0.25, 0.9197], ["F", "2e", 0.4968, 0.25, 0.5494], ["F", "2e", 0.887, 0.25, 0.0783], ["F", "2e", 0.9689, 0.25, 0.733], ["F", "4f", 0.1949, 0.5294, 0.5999], ["F", "4f", 0.2749, 0.0414, 0.2087]], "relaxed_in": "r²SCAN", "starting_structure": "a guess, made by putting other elements into another crystal's structure, and relaxing or resizing it with learned potentials"}, "values": {"refractive_index_at_long_wavelengths": 1.49, "electronic_permittivity": 2.22, "refractive_index_at_589_nm": 1.5, "refractive_index_at_589_nm_by_polarisation": {"nearly perpendicular to the ab plane": 1.48, "at 3° from a": 1.5, "along b": 1.51}, "birefringence_at_long_wavelengths": 0.03, "birefringence_at_589_nm": 0.031, "abbe_number": 82, "onset_of_direct_absorption_at_1_per_μm_eV": 6.6, "onset_above_band_gap_eV": 0.43, "onset_of_direct_absorption_at_10_per_μm_eV": 7.42, "direct_absorption_at_589_nm_per_μm": 0, "efficiency_of_an_ideal_solar_cell_0.5_μm_thick_by_direct_absorption_percent": 0.0}, "ground_state": {"method": "r²SCAN", "program": "dft", "energy_above_hull_meV_per_atom": 0, "magnetic_order": "none"}, "notes_on_the_results": {"notes": ["Every transition is moved up by 1.40 eV, which makes the least direct gap 6.17 eV, as in HSE06. That is also its band gap.", "The transition across r²SCAN's least direct gap, at Γ, is weak: its Kane energy 2|p|²/m is 0.19 eV, as a mean over polarisations. The first transition at that point whose mean Kane energy is 1 eV or more lies 2.16 eV higher.", "Direct absorption that is under 1 per μm, but can still matter in a thick piece, begins at the least direct gap of 6.17 eV.", "Some polarisation reaches 1 per μm at 6.23 eV, and at 6.78 eV all of them do, a spread of 0.56 eV. The first polarisation lies nearly perpendicular to the bc plane and the last nearly perpendicular to the ab plane, 79° apart.", "Up to 13 eV, the mean ε₂, smoothed, has peaks of 0.37 at 7.4 eV, 0.95 at 9.0 eV and 3.4 at 11.8 eV."]}, "run_times": {"this_property": ["HSE06 single point with band energies (20 atoms, 3×3×3 k-mesh, bands at 7 k-points): 23 s on 16 vCPUs (AMD EPYC).", "r²SCAN single point with independent-particle optics, 2 runs (20 atoms, 72 k-points): 26 s (1 k-point for the optics, 48 empty bands) and 6.0 min (69 empty bands) on 4 vCPUs (AMD EPYC).", "Together these used 32 vCPU-minutes."]}}